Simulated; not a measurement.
{"formula": "MgSeO4", "space_group": "Pnma", "property": "point defect", "of": {"defect": "Mg vacancy"}, "method": {"name": "r²SCAN supercell at one k-point, searched from several starting structures in PBEsol, corrected for its size, and set against HSE06's band edges", "program": "VASP 6.6.1, with our DFT code for the band edges and the permittivity, and pydefect 0.10.1 for the correction", "known_error": "This sort of defect wasn't checked systematically, but donors' levels deeper than 0.1 eV were 0.4 eV from measured ones on average, and anion vacancies' 0.6 eV, and localised holes were up to 0.8 eV too deep; formation energies were 0.5 eV off for Schottky and Frenkel pairs, nearly all in halides, and a like calculation of neutral oxygen vacancies was 0.8 eV off."}, "notes": ["Charges from +4 to −2 were calculated, in a supercell of 96 atoms whose images lie 11.3 Å apart. There, at one mean-value k-point, away from Γ, VASP relaxed 51 defect structures with PBEsol, and then, with r²SCAN, the best at each charge that the defect held. A relaxation stops, often at its first step in the second functional, once it is predicted to gain under 4 meV more in the first or 8 meV in the second, and that gain is counted. One that runs out of steps may have up to 50 meV left. The size correction (after Kumagai and Oba) uses a static permittivity of 7.2 to 8.5 by axis.", "The remaining notes are on the crystal's structure and ground state.", "The gap in r²SCAN is typically 20 to 30% too narrow, by our tests."], "caution": "Some of these results are doubtful; see the notes after them.", "structure": {"cell": {"a": 9.035, "b": 6.712, "c": 4.918}, "sites": [["Mg", "4a", 0, 0, 0], ["Se", "4c", 0.1808, 0.25, 0.4756], ["O", "4c", 0.1219, 0.25, 0.7941], ["O", "4c", 0.3644, 0.25, 0.4444], ["O", "8d", 0.1247, 0.0467, 0.3281]], "relaxed_in": "r²SCAN", "starting_structure": "a calculated one from the Materials Project"}, "values": {"host_band_gap_eV": 5.63, "stable_charges": null, "transition_levels": [{"charges": "+4/+2", "above_valence_band_eV": 0.25, "below_conduction_band_eV": 5.38}, {"charges": "+2/+1", "above_valence_band_eV": 0.6, "below_conduction_band_eV": 5.03}, {"charges": "+1/0", "above_valence_band_eV": null, "below_conduction_band_eV": null}, {"charges": "0/-1", "above_valence_band_eV": null, "below_conduction_band_eV": null}, {"charges": "-1/-2", "above_valence_band_eV": 2.6, "below_conduction_band_eV": 3.02, "kind": "hole localised at the defect"}], "formation_energy_with_fermi_level_at_valence_band_top_eV": {"+4": 1.56, "+2": 2.07, "+1": 2.66, "0": null, "-1": 5.42, "-2": 8.02}, "formation_energy_with_fermi_level_in_mid_gap_eV": 2.4, "growth_for_these_energies": {"chemical_potentials_from_elements_at_0_K_eV": {"Mg": -6.15}, "in_equilibrium_with": ["solid MgSeO₃ (structure by analogy)", "solid MgSe₂O₅ from the Materials Project"]}, "opposite_growth": {"chemical_potentials_from_elements_at_0_K_eV": {"Mg": -5.51}, "in_equilibrium_with": ["solid MgSeO₃ (structure by analogy)", "solid MgO from the Materials Project"], "adds_to_formation_energy_eV": 0.64}, "unpaired_electrons": {"+4": 0, "+2": 0, "+1": 1, "0": 0, "-1": 1, "-2": 0}, "capture_of_a_carrier": {"charge_before": -1, "captures": "electron", "zero_phonon_line_eV": 3.02, "relaxation_energy_eV": 1.47, "mean_phonon_energy_meV": 74, "huang_rhys_factor": 20.0, "classical_barrier_to_nonradiative_capture_eV": 0.41, "emission_peak_if_radiative_eV": 1.55, "emission_width_at_300_K_eV": 0.82}}, "ground_state": {"method": "r²SCAN", "program": "our DFT code", "energy_above_hull_meV_per_atom": 0, "magnetic_order": "none"}, "notes_on_the_results": {"notes": ["Aligned by the mean electrostatic potential, HSE06's valence-band top lies 0.87 eV below r²SCAN's, and its conduction-band bottom 0.48 eV above r²SCAN's, whose gap is 4.27 eV with the supercell's settings. Unless it is said below, a deep level stays put while those edges move, so its depth changes by that edge's shift.", "The level (+4/+2) takes more than one electron at once (negative U), and there the charge +3 lies 1.21 eV higher. The charges' crossing (+1/−2) lies 1.79 eV above the valence-band top. At the level (−1/−2) the hole is localised on a single O (one with 1 Se neighbour). Its energy is taken from the orbital that it empties, in the distorted cell with that orbital filled, since r²SCAN would spread it out, and moves with the valence-band top from r²SCAN to HSE06.", "At a charge of −2, its 6 nearest O (at first 1.99 to 2.25 Å away) move about 0.15 Å outwards. At a charge of +1, with one unpaired electron and 89% of the atoms' spin on two O, one O atom nearby moves 2.1 Å, into the empty site, and then has 1 O at 1.28 Å, while one other O atom moves 2.1 Å towards the site. At a charge of +2, one O atom nearby moves 2.1 Å, into the empty site, and then has 2 O at 1.36 to 1.54 Å, while one other O atom moves 2.1 Å towards the site. At a charge of +4, one O atom nearby moves 2.2 Å, into the empty site, and then has 2 O at 1.33 to 1.52 Å, while 2 other O atoms move 1.2 to 2.1 Å towards the site, and 4 atoms have between them formed 3 O–O bonds of 1.33 to 1.53 Å. At a charge of −1 the defect has the localised hole. 79% of its orbital is on one O, with 9% on another O nearby. The first O's bond to Se, of 1.60 Å, lengthens by 0.11 Å. Farther out, one Mg at 4.67 Å moves most, by 0.24 Å.", "At a charge of 0 it or the atoms near it can rearrange, but the best such structure that was found misses being stable by 0.32 eV where it comes nearest: one O atom nearby moves 1.1 Å, and then has 1 O at 1.41 Å, while one other O atom moves 0.6 Å.", "By these energies the crystal can't form from O₂ at 1000 K and 1 bar (−1.10 eV for O), so the growth that needs the least of that gas is taken, whether or not it is the best.", "At a charge of −1 the defect can capture an electron from the conduction-band bottom, which frees 3.02 eV. The atoms then move, by 2.8 amu^½ Å in mass-weighted distance, and give 1.47 eV to phonons, so the emission peaks at 1.55 eV. Of that relaxation, 0.40 eV is the correction for the cell's size, mostly for the ions' polarisation beyond it. The motion and its forces are only those within the cell. By the forces that set off that motion, the phonons' mean energy is 74 meV, and so the Huang–Rhys factor is 20. That makes the band 0.78 eV wide at half its height in the cold, and 0.82 eV at 300 K. The two states' parabolas cross 0.41 eV up, which is the classical barrier to capture without light. Any error in HSE06's gap passes into these energies. Stiff modes rule the phonons' mean energy, so the Huang–Rhys factor is a lower bound. The electron is taken from its band's edge, though by this method it first traps itself in this crystal, by 1.25 eV, which would lower the zero-phonon line by as much. In our tests in GaN, this method's emission peaks were 0.15 to 0.9 eV too low.", "At a charge of 0 or above, the vacancy's holes can bond the anions around it in many ways. So further starting structures brought those anions together, or moved one towards the empty site. The most promising new structures, if any, were also relaxed in r²SCAN, and count where it finds them clearly lower. A still lower one isn't ruled out. That near the valence-band top, and at so high a charge, (+4/+2) may not lie in the gap at all, given the error of the correction for the cell's size.", "The closed shell at a charge of 0 came out unstable beside a stable open one, from whose structure it wasn't started. So a lower form or spin of it may have been missed, and its energy and levels aren't settled. By this method a hole also traps itself in the perfect crystal, by 0.91 eV, so no more than the rest of its depth binds it to the defect.", "These numbers aren't settled, and are only for information. The charges that came out stable are +4, +2, +1, −1 and −2. With the Fermi level at the valence-band top, the formation energy came out at 4.36 eV at a charge of 0. Counted from the valence-band top, the runs put the level (+1/−1) at 1.38 eV.", "With the Fermi level at the valence-band top, the formation energy is 3.03 eV at a charge of +3. By these runs that charge is never stable.", "With the Fermi level less than 1.62 eV below the conduction-band bottom its energy is below zero, so it would form until it had pushed the Fermi level back.", "The size correction reaches 2.7 eV, so the energy at a charge of +4 is less sure. The level (+4/+2) lies inside r²SCAN's own valence band, and would leave the gap if it moved with that edge to HSE06's. The level (+2/+1) lies inside r²SCAN's own valence band, and would leave the gap if it moved with that edge to HSE06's. By this method, the last hole at a charge of +4 and +2 is bound hardly more deeply, if at all, than one that traps itself in the perfect crystal, which gains 0.91 eV with its self-interaction avoided. So it may belong or pass to the host, and those charges may not be stable. Only the nearest neighbours are listed, so longer bonds may be left out. HSE06 often makes so wide a gap too narrow, by a few tenths of an eV or, in the widest, by over 2 eV, so levels may lie further from one edge or both than is given, and one just inside the true gap may be missed. The edges' error also passes into the formation energies of charged states, and of those with a shallow or localised carrier.", "Another form of this crystal is 2 meV per atom lower, so this one may be unstable to a distortion that this supercell can't hold."]}, "run_times": {"this_property": ["Our DFT code, r²SCAN single point (24 atoms, 36 k-points): 13 s on 4 vCPUs (AMD EPYC).", "Our DFT code, HSE06 single point with band energies (24 atoms, 16 k-points, bands at 2 k-points): 80 s on 16 vCPUs (AMD EPYC).", "Our DFT code, r²SCAN single point with band energies (24 atoms, 90 k-points, bands at 4 k-points): 21 s on 4 vCPUs (AMD EPYC).", "Our DFT code, r²SCAN DFPT Γ-point phonons, permittivity and Born charges with their ground state (24 atoms, 36 k-points, further k-points of its own for the field's response): 57 s on 16 vCPUs (AMD EPYC).", "pydefect, finite-size charge corrections, 54 runs: 2 to 7 s each on 4 vCPUs, summing to 2.6 min.", "Its runs, timed or not, include those on the perfect crystal, and any on an element, but not those behind its hull of competing phases."]}}